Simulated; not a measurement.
{"series": "SiH4* + Cl* → SiH3* + HCl* on NbSi₂(10-12)", "what_changes": "the layer that covers the face", "about": "These values are gathered from the members' own records, and the series may have further members that aren't given here. A pair of members is compared in the methods that have both. The methods disagree on it if two put it in opposite orders, each by more than any stated margin, and it's otherwise too close to tell if one is within that margin. Signs are counted likewise. A percentage is null where the mean size is within the margin. Agreement between methods doesn't show that they're right.", "quantities": [{"quantity": "the top above the reactants, in eV", "methods_and_checks": ["Plane-wave PAW DFT. rev-vdW-DF2 made the structures and vibrations, from starts that learned potentials proposed, and r²SCAN+rVV10, optB88-vdW and RPBE are single points on those structures. optB88-vdW is close kin to rev-vdW-DF2, so their agreement shows little. RPBE has no dispersion, so it binds large fragments too weakly, to the slab and to each other. A star marks what is adsorbed. Energies are electronic, with no zero-point energy unless they say so. PET-MAD ran with D3 dispersion. A covered cell keeps its whole layer, and no barrier to getting through that is counted. Against 15 barriers of small molecules on Ru, Rh, Ir and NiAl, derived from measurements (three are those of functionals that match molecular beams, one of them RPBE), the mean absolute error was 0.41 eV (46% of the mean size) in rev-vdW-DF2, 0.50 (55%) in r²SCAN+rVV10, 0.35 (39%) in optB88-vdW and 0.16 (18%) in RPBE. On average rev-vdW-DF2 put the 7 from the gas 0.56 eV (77%) too low, the 5 splittings on the surface 0.29 eV (31%) too low and the 3 recombinations 0.28 eV (22%) too high. In rev-vdW-DF2, 29 differences between them of over 0.2 eV (0.87 on average) were 58% off, and 86% had the right sign. So rev-vdW-DF2 missed our pass mark (0.2 eV and 25%, with differences under 50% off and 85% right in sign). RPBE met it. Trends between faces are barely tested. No measured case had a halogen, a precursor or a large ligand, or was on Mo or a silicide. That check is of clean faces. Among spectators only two values were checked, water's binding among O on Ru and CO's barrier to burning among O on Rh (with 0.44 of a layer, against the measured 0.5), and the mean absolute error was 0.18 eV (20% of the mean size) in rev-vdW-DF2, 0.33 (37%) in r²SCAN+rVV10, 0.18 (21%) in optB88-vdW and 0.27 (30%) in RPBE. These are too few for a pass."], "members": [{"member": "none", "note": "On the lowest proposed path DFT couldn't converge this step's saddle, so the barrier is only an estimate, which may be too high or too low.", "rev-vdW-DF2": 1.42, "r²SCAN+rVV10": 1.47, "optB88-vdW": 1.39, "RPBE": 1.31}, {"member": "Cl*, 14 in the cell, or 9.1 a nm²", "note": "Its own record lists doubts. ", "rev-vdW-DF2": 2.78, "r²SCAN+rVV10": 3.22, "optB88-vdW": 3.09, "RPBE": 3.72}], "agreement": {"margin": 0.05, "all methods but RPBE": {"on_each_member's_sign": {"agree": 2, "disagree": 0}, "on_each_pair's_order": {"agree": 1, "disagree": 0}}, "all methods": {"on_each_member's_sign": {"agree": 2, "disagree": 0}, "on_each_pair's_order": {"agree": 1, "disagree": 0}}, "r²SCAN+rVV10 against rev-vdW-DF2": {"on_each_member's_sign": {"agree": 2, "disagree": 0}, "on_each_pair's_order": {"agree": 1, "disagree": 0}, "mean_difference": 0.245, "mean_absolute_difference_as_percent_of_the_mean_size": 11.7, "mean_absolute_difference_in_changes_between_members_as_percent_of_their_mean_size": 28.7}, "optB88-vdW against rev-vdW-DF2": {"on_each_member's_sign": {"agree": 2, "disagree": 0}, "on_each_pair's_order": {"agree": 1, "disagree": 0}, "mean_difference": 0.14, "mean_absolute_difference_as_percent_of_the_mean_size": 8.1, "mean_absolute_difference_in_changes_between_members_as_percent_of_their_mean_size": 25.0}, "RPBE against rev-vdW-DF2": {"on_each_member's_sign": {"agree": 2, "disagree": 0}, "on_each_pair's_order": {"agree": 1, "disagree": 0}, "mean_difference": 0.415, "mean_absolute_difference_as_percent_of_the_mean_size": 25.0, "mean_absolute_difference_in_changes_between_members_as_percent_of_their_mean_size": 77.2}}}]}